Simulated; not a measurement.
{"formula": "V3IBr7", "space_group": "Cm", "property": "one free layer's structure and bands, and the energy to peel it off the crystal", "method": {"name": "r²SCAN+U+rVV10 (U = 1 eV on V), with HSE06 for the gap that is marked so", "program": "dft", "known_error": "Layers with moments or a Hubbard U are all but untested against measurement, and in our tests of r²SCAN+rVV10 on others its exfoliation energies lay within the wide scatter of measurements for three crystals and 35% under the one measurement for a fourth, the gaps of 11 monolayers were on average a fifth narrower than tunnelling spectra give on a substrate (which itself narrows them), and the ionisation energies of three dichalcogenides were within 0.15 eV of the usual values on a substrate, so that with the narrow gaps their affinities came out 0.4 to 0.6 eV too large, while wide-gap BN's ionisation energy was 1.5 eV too small. Those tests were all without HSE06."}, "notes": ["The layer is polar, so its ionisation energies and affinities are for its lower face and then its upper one, by the heights in its structure.", "The layer's gap and levels depend on the Hubbard U, and on the program: in our tests on three such layers, two programs' gaps differed by 0.03 to 0.5 eV.", "The layer's other figures leave out spin–orbit coupling.", "The free layer keeps the order of spins that it has within the crystal, and no other was tried.", "The shortest contact between the crystal's layers is I–Br.", "The layer was relaxed with about 14 Å of vacuum between its images, keeping its symmetry, and wasn't tested for distortions or unstable vibrations. Its cell is converged to about 0.3% by its stress, with any steps made between relaxations in fixed cells.", "The space group and the ground state are the bulk crystal's, as are the sizes of the errors in the later notes, though their warnings about the method hold for the layer too.", "The remaining notes are on the crystal's structure and ground state.", "In our tests on five chlorides and bromides, the gap in r²SCAN with a U was up to 1.5 eV too narrow.", "r²SCAN+U+rVV10 can choose the wrong magnetic order, or give one to a crystal that really has none.", "With a U, an order of the d orbitals can distort a crystal far more than it really does."], "values": {"exfoliation_energy_meV_per_Å2": 12.9, "exfoliation_energy_meV_per_atom": 58, "layer_band_gap_eV": 0.26, "layer_band_gap_hse06_eV": 1.22, "layer_band_gap_with_spin_orbit_eV": 0.26, "layer_ionisation_energy_eV": [5.89, 5.71], "layer_electron_affinity_eV": [5.63, 5.45], "layer_step_in_vacuum_level_eV": 0.18, "layer_magnetic_order": "ferromagnetic", "layer_net_moment_μB_per_formula_unit": 7.0, "layer_thickness_between_outermost_nuclei_Å": 3.3, "layer_strain_when_freed_percent": {"least": 0.1, "greatest": 0.3}, "layer_spacing_in_the_crystal_Å": 6.24, "shortest_contact_between_layers_Å": 3.78}, "structure": {"free_layer": {"layer_group_in_its_standard_setting": "cm11", "cell": {"a": 7.557, "b": 13.162, "gamma": 90.0}, "columns": ["element", "x", "y", "height_Å", "moment_within_its_sphere_μB"], "atoms": [["V", 0.0, 0.8318, -0.125, 2.48], ["V", 0.5, 0.3318, -0.125, 2.48], ["V", 0.2478, 0.5839, -0.111, 1.96], ["V", 0.2522, 0.0839, -0.111, 1.96], ["V", 0.7478, 0.0839, -0.111, 1.96], ["V", 0.7522, 0.5839, -0.111, 1.96], ["I", 0.0, 0.0001, 1.649, -0.03], ["I", 0.5, 0.5001, 1.649, -0.03], ["Br", 0.0, 0.665, -1.649, -0.01], ["Br", 0.5, 0.165, -1.649, -0.01], ["Br", 0.2429, 0.9257, -1.505, -0.05], ["Br", 0.2571, 0.4257, -1.505, -0.05], ["Br", 0.7429, 0.4257, -1.505, -0.05], ["Br", 0.7571, 0.9257, -1.505, -0.05], ["Br", 0.0, 0.1589, -1.498, -0.05], ["Br", 0.5, 0.6589, -1.498, -0.05], ["Br", 0.2425, 0.7418, 1.282, -0.05], ["Br", 0.2575, 0.2418, 1.282, -0.05], ["Br", 0.7425, 0.2418, 1.282, -0.05], ["Br", 0.7575, 0.7418, 1.282, -0.05], ["Br", 0.0, 0.5079, 1.29, -0.05], ["Br", 0.5, 0.0079, 1.29, -0.05]], "relaxed_in": "r²SCAN+U+rVV10 (U = 1 eV on V)"}, "bulk_crystal": {"cell": {"a": 13.127, "b": 7.546, "c": 6.239, "beta": 90.1}, "sites": [["V", "2a", 0, 0, 0], ["V", "4b", 0.2472, 0.2473, 0.9976], ["I", "2a", 0.8311, 0, 0.7225], ["Br", "2a", 0.1662, 0, 0.2445], ["Br", "2a", 0.3234, 0, 0.7713], ["Br", "2a", 0.6707, 0, 0.2186], ["Br", "4b", 0.089, 0.243, 0.7716], ["Br", "4b", 0.407, 0.2538, 0.2205]], "relaxed_in": "r²SCAN+U+rVV10 (U = 1 eV on V)", "starting_structure": "a guess, made by putting other elements into another crystal's structure, and relaxing or resizing it with learned potentials"}}, "ground_state": {"method": "r²SCAN+U+rVV10", "program": "dft", "energy_above_hull_meV_per_atom": 21, "magnetic_order": "ferromagnetic"}, "notes_on_the_results": {"notes": ["Whether the layer's gap is direct is left open, since its cell is nearly 2 copies of a smaller one.", "In HSE06, by the DFT code, at the same positions and without spin–orbit coupling or a dipole correction, the layer's gap is 1.22 eV. The crystal's gap in HSE06 is 1.22 eV.", "In the DFT code's r²SCAN+U+rVV10, with no dipole correction, the layer's gap is 0.26 eV with spin–orbit coupling and 0.26 eV without. The gaps alone don't show whether it has inverted the bands. The run with the coupling was started with the spins along the layer's normal.", "The cell given is the layer's magnetic one, with 2 times the area of its chemical cell.", "Its electrons with a Hubbard U keep the orbitals that they fill in the crystal.", "The remaining notes are on the crystal's structure and ground state.", "The crystal's relaxation began in space group P3m1 with 11 atoms in the primitive cell, and didn't keep that symmetry."]}, "run_times": {"this_property": ["r²SCAN+U+rVV10 single point, 10 runs (spin-polarised): from 41 s (22 atoms, 12 k-points, cell with vacuum) to 2.0 min (22 atoms, 72 k-points) on 16 vCPUs, summing to 13 min.", "r²SCAN+U+rVV10 relaxation in a fixed cell, 5 runs (22 atoms, 12 k-points, spin-polarised, cell with vacuum): from 48 s (4 steps) to 2.1 min (5 steps) on 16 vCPUs, summing to 7.0 min.", "r²SCAN+U+rVV10 single point with band energies, 6 runs (spin-polarised, cell with vacuum): from 26 s (11 atoms, 24 k-points, bands at 17 k-points) to 6.8 min (22 atoms, 12 k-points, bands at 60 k-points) on 16 vCPUs, summing to 17 min.", "HSE06 single point with band energies (22 atoms, 4 k-points, bands at 5 k-points, spin-polarised, cell with vacuum): 3.1 min on 32 vCPUs (Intel Xeon).", "HSE06 single point with band energies (11 atoms, 36 k-points, bands at 7 k-points, spin-polarised): 1.8 min on 16 vCPUs (Intel Xeon).", "r²SCAN+U+rVV10+SOC single point with band energies, 2 runs (11 atoms, 24 k-points, cell with vacuum): 60 s (bands at 17 k-points) and 88 s (with a search for the band edges over many further k-points) on 16 vCPUs.", "Together these used 12 vCPU-hours."]}}